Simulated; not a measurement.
{"property": "capture of carriers at a defect's level", "host": "wurtzite GaN", "formula": "GaN", "space_group": "P6_3mc", "defect": "a vacancy of Ga next to an interstitial F", "symbol": "v_Ga–F_i", "level": "(-2/-3)", "series": ["Capture at the levels of v_Ga–F_i in wurtzite GaN", "Capture at the (-2/-3) level of v_Ga in wurtzite GaN, alone and with a neighbouring defect", "Capture at the (-2/-3) level of F_i in wurtzite GaN, alone and with a neighbouring defect"], "method": "Every value is calculated by DFT, and not measured, in our plane-wave PAW DFT code. Each is under its method's name: the screened hybrid HSE06; DD-r²SCAN, which is r²SCAN with a share of 1/ε∞ = 0.184 of unscreened exact exchange; the middle-range hybrid HISS; or plain r²SCAN, whose gap is too narrow. The cell has 156 sites, on r²SCAN's lattice, with one mean-value k-point and smooth cutoffs centred on 510 eV (HSE06 and HISS) and 570 eV (DD-r²SCAN and r²SCAN). Each charge's start came from a search of many sites, shapes and spins in r²SCAN and HSE06, on an earlier build. HSE06 relaxed those starts. To find two states that a downhill path joins, one charge's structure is then given the other charge and relaxed. Each method relaxed both states at those spins, and followed each along the line through the minima, with closed shells kept unpolarised. Lower electronic states were searched for at both minima's structures, and not at the other points. The points take a looser SCF tolerance than the default, which moved a test's energy by under 0.2 meV. Where the carrier leaves its orbital on the defect, the difference of the two curves is extended as a straight line. Levels have Kumagai and Oba's correction (Phys. Rev. B 89, 195205), and count from that method's own band edges. The ions beyond the cell are added, as a second vibration that a point charge displaces, to the relaxation energies, Huang–Rhys factors, light, barriers and cross-sections. Cross-sections follow Alkauskas, Yan and Van de Walle (Phys. Rev. B 90, 075202), on each method's anharmonic curves. All take HSE06's electron–phonon coupling with the bands within 26 meV of the edge, uncorrected for the cell's charge, and a point charge's Sommerfeld factor at HSE06's harmonic mean mass. That analysis is by our own code. There is no spin–orbit coupling, dispersion term, vibrational entropy or narrowing of the gap by vibrations.", "lab_check": {"result": "This kind missed most of the marks that were set before it was compared with measurements. Only its levels passed. The figures are HSE06's, mostly for Si, Ge and GaN, and no gate oxide or silicon nitride was checked.", "levels": "Passed in HSE06 and DD-r²SCAN, and missed in the other two. 55 of 57 were found, and missed by 0.13 eV on average (10% of the gap), and by up to 0.67. DD-r²SCAN's missed by 0.13, HISS's by 0.18 and r²SCAN's by 0.28. Differences within a host missed by 0.14 eV, which is 90% of their mean size, though those over 0.2 eV had the right sign in 93% of pairs. The only three in oxides (Ga₂O₃ and ZnO) were all about 0.4 eV too shallow (34 to 71% of their depth). HSE06's gaps of GaN and AlN are 8% too narrow, and the other hybrids' 5 to 16% too wide. Oxides' gaps may be further off.", "relaxation_energies": "Missed. 20 were too large by 0.17 eV on average (53% of the measured mean), as an offset and not a factor, and the other hybrids' were larger still. In GaN about 0.07 eV of that comes from how the measured ones are defined. Changes within a host were good to 28%, and those over 0.1 eV had the right sign in 96% of pairs. Ten phonon energies were 37% too low, largely as they leave out the ions beyond the cell.", "light": "Missed. All 16 energies were too low, by 0.45 eV on average (17%; DD-r²SCAN's missed by 12% and HISS's by 11%) and by up to 1.3 in ZnO, though changes over 0.2 eV within a host all had the right sign. Ten widths in GaN were within 11% on average, but their order was unreliable.", "cross_sections": "Missed badly. 30 of 44 got a value. The 16 that release under three times their relaxation energy were off by a median factor of 10, and by up to 10⁵. The other 14 were off by a median factor of about 6,000, and by up to 10¹⁰ or more, nearly all too low, as were all 7 at attractive centres.", "barriers": "Missed. The cross-sections' own had a value for only 11, which missed by 0.02 eV on average, or as much as their size. Of the 16 classical barriers on the curves, 8 were under 0.1 eV, and the rest were 0.12 to 2.3 eV. So a high barrier or a small cross-section here doesn't show that the real capture is slow."}, "known_error": "A random sample, of 69 levels of 25 defects, was repeated in HSE06 in a cell about twice as large, at one k-point. In gaps over 2 eV the levels moved by 0.3% of the gap on average, the relaxation energies by 1.5% of their mean and the barriers by 5% of theirs. In narrower gaps those were 1.3%, 7% and 27%, the last mostly in a few cases. Cross-sections typically moved under twofold, but at worst by over 10⁵ (in Ge). By the later, fuller set of those repeats, about one in nine distances between the minima, and one in seven Huang–Rhys factors, moved by 10% or more. Searching 26 crossings in all coordinates changed their barriers by about 20% of their mean, and lowered 5 by over 0.1 eV. In a small cell, VASP's HSE06 repeated 172 sums of the two relaxation energies to 0.3% of their mean in the wider gaps, and to 0.5% in the narrower. In one more it ended in another electronic state, and was 55% higher. A barrier that rests on an extended curve is rough. Searching 61 defects again, with three times the random moves, found a lower state at 7 of their 183 stable charges (4%).", "definitions": "Q is the mass-weighted distance along the straight line from the higher charge's minimum (x = 0) to the lower's (x = 1). A charge's relaxation energy is its energy at the other's structure above its own minimum. Its phonon energy is from the cell's curvature along Q about that minimum, and its Huang–Rhys factor counts the phonons in its relaxation. A barrier on the curves is the least classical energy at which the two states meet, with the carrier at its band's edge. Tunnelling or a crossing off the line can make a real activation energy far lower, and a repulsive centre's field adds to it. Marcus's is (released − λ)²/4λ, for the mean relaxation energy λ, where the two are within twofold. A capture is inverted if it releases more than the final charge's relaxation energy. Light's energies are vertical ones, between the level and that band's edge. They're given where they lie in the gap and both charges keep the carrier on the defect, and don't show that it glows. A width is at half height, for a Gaussian. It takes one vibration along the line for all those in the cell, and so is narrower than they would give wherever soft and stiff ones both take part. A cross-section is for direct capture by many phonons alone, into one final structure, and is the coefficient over √(3kT/m), with the density-of-states mass. It leaves out capture through excited or hydrogen-like states, other vibrations, Auger capture and light, so a real one can be far larger. The carrier is taken to be in its band, though many oxides trap holes by themselves. A host's atom between the sites, with an empty site beside it, has sometimes just swung aside by about 1 Å, with its bonds whole. A small v is a vacancy.", "notes_with_values_in_HSE06_unless_they_name_another_method": ["Some of these results are doubtful; see the notes after them."], "band_gap_eV": {"HSE06": 3.21, "DD-r²SCAN": 3.69, "HISS": 4.06, "r²SCAN": 2.36}, "level_above_valence_band_eV": {"HSE06": 2.98, "DD-r²SCAN": 2.91, "HISS": 3.28, "r²SCAN": 2.17}, "distance_between_the_minima_u½Å": {"HSE06": 6.42, "DD-r²SCAN": 6.55, "HISS": 6.53, "r²SCAN": 6.37}, "longest_move_of_an_atom_Å": {"HSE06": 1.25, "DD-r²SCAN": 1.29, "HISS": 1.29, "r²SCAN": 1.23}, "part_of_each_relaxation_energy_from_ions_beyond_the_cell_eV": 0.14, "states": [{"charge": -2, "net_spin_μB": 0, "structure_in_HSE06": "One F lies 0.82 Å from a 4-fold site of Ga, with 1 N at 1.43 Å.", "relaxation_energy_eV": {"HSE06": 2.45, "DD-r²SCAN": 2.34, "HISS": 3.08, "r²SCAN": 1.53}, "phonon_energy_meV": {"HSE06": 30, "DD-r²SCAN": 29, "HISS": 32, "r²SCAN": 26}, "Huang_Rhys_factor": {"HSE06": 78.0, "DD-r²SCAN": 77.0, "HISS": 92.0, "r²SCAN": 55.0}}, {"charge": -3, "net_spin_μB": 1, "structure_in_HSE06": "One F lies between the sites, with 3 Ga at 1.99 to 2.50 Å and 4 N at 2.29 to 2.57 Å. A 4-fold site of Ga is empty, 1.44 Å from the F. Of the host's other atoms, these have drawn together: Ga–N from 3.23 to 2.21 Å.", "relaxation_is_a_rough_one_from_an_extended_curve_in": "HSE06, DD-r²SCAN, HISS and r²SCAN", "relaxation_energy_eV": {"HSE06": 3.91, "DD-r²SCAN": 4.31, "HISS": 4.69, "r²SCAN": 3.6}, "phonon_energy_meV": {"HSE06": 31, "DD-r²SCAN": 33, "HISS": 34, "r²SCAN": 31}, "Huang_Rhys_factor": {"HSE06": 120.0, "DD-r²SCAN": 130.0, "HISS": 140.0, "r²SCAN": 110.0}}], "electron_capture": {"reaction": "v_Ga–F_i(-2) + e⁻ → v_Ga–F_i(-3)", "centre": "repulsive", "energy_released_eV": {"HSE06": 0.23, "DD-r²SCAN": 0.78, "HISS": 0.78, "r²SCAN": 0.19}, "Marcus's_barrier_eV": {"HSE06": 0.69, "DD-r²SCAN": 0.49, "HISS": 0.62}, "absorbed_light_that_frees_the_carrier_eV": {"HSE06": 2.68, "DD-r²SCAN": 3.12, "HISS": 3.86, "r²SCAN": 1.72}, "no_cross_section": "No usable electron–phonon coupling was obtained."}, "hole_capture": {"reaction": "v_Ga–F_i(-3) + h⁺ → v_Ga–F_i(-2)", "centre": "attractive", "energy_released_eV": {"HSE06": 2.98, "DD-r²SCAN": 2.91, "HISS": 3.28, "r²SCAN": 2.17}, "barrier_on_the_curves_eV": {"HSE06": "not found, as the level stops moving", "DD-r²SCAN": "not found, as the level stops moving", "HISS": 0.04, "r²SCAN": "not found, as the level stops moving"}, "Marcus's_barrier_eV": {"HSE06": 0.0, "DD-r²SCAN": 0.01, "HISS": 0.02}, "emitted_light_eV": {"HSE06": 0.53, "DD-r²SCAN": 0.57, "HISS": 0.2, "r²SCAN": 0.64}, "no_cross_section": "No usable electron–phonon coupling was obtained."}, "agreement_between_methods": {"the_level_lies": {"in the gap's upper half": "HSE06, DD-r²SCAN, HISS and r²SCAN"}, "the_electron's_capture_is": {"not inverted": "HSE06, DD-r²SCAN, HISS and r²SCAN"}, "the_hole's_capture_is": {"inverted": "HSE06, DD-r²SCAN, HISS and r²SCAN"}, "range_of_λ_among_the_hybrids_as_percent_of_its_mean": 20}, "atoms_in_HSE06": {"orbital_that_takes_the_carrier": "By Löwdin's projections at x = 0.5 and one k-point, which can make like atoms differ, it has 53% on N1 (mostly p) and 27% on F1 (mostly p), and 2% on the half of the atoms that is furthest from the defect.", "bonds_and_near_distances_that_change_most_Å_from_-2_to_-3": ["Ga2–F1 3.260 → 2.221", "N1–F1 1.426 → 2.289", "Ga1–F1 2.618 → 1.986", "Ga3–N2 2.763 → 2.210", "Ga3–N5 2.025 → 2.168", "Ga1–N4 1.934 → 2.033"], "columns": "atom | place at x = 0, in Å from the defect's middle | move to x = 1, in Å | moments at x = 0 and 1, in μB | Bader charges likewise", "nearest_atoms": ["F1 | 0.00 0.00 0.00 | -0.48 0.93 0.69 | 0.00 0.08 | -0.41 -0.81", "N1 | 1.14 0.65 -0.56 | 0.20 0.04 -0.12 | 0.00 0.74 | -0.85 -1.21", "N2 | -0.70 -0.41 2.48 | 0.01 -0.03 0.36 | 0.00 0.00 | -1.67 -1.68", "Ga1 | 0.93 2.44 0.19 | -0.09 -0.12 0.03 | 0.00 0.01 | 1.70 1.78", "N3 | -2.51 0.63 -0.55 | -0.15 0.03 -0.10 | 0.00 0.01 | -1.66 -1.67", "Ga2 | -2.29 2.31 0.16 | 0.09 -0.07 0.01 | 0.00 0.00 | 1.69 1.75", "N4 | 2.53 3.30 -0.47 | -0.03 -0.01 0.03 | 0.00 0.01 | -1.70 -1.69", "Ga3 | -0.70 -0.41 5.24 | 0.01 -0.01 -0.19 | 0.00 0.00 | 1.70 1.71", "N5 | -0.69 -0.41 7.26 | 0.00 -0.01 -0.04 | 0.00 0.00 | -1.69 -1.68"]}, "curves_in_HSE06": {"columns": "x | Q in u½Å | the cell's energy in eV above its own minimum, of v_Ga–F_i(-2) | of v_Ga–F_i(-3). Brackets mark a point that the curve leaves out, as one charge's electrons are changing their state there or before it, and a dash one that wasn't obtained.", "points": ["-0.86 | -5.54 | 2.273 | (3.888)", "-0.62 | -4.00 | 1.178 | (2.822)", "-0.38 | -2.46 | 0.518 | (2.174)", "-0.17 | -1.07 | 0.120 | (1.783)", "0.00 | 0.00 | 0.000 | (1.668)", "0.10 | 0.64 | 0.051 | (1.721)", "0.20 | 1.28 | 0.203 | (1.875)", "0.30 | 1.93 | 0.444 | 1.928", "0.40 | 2.57 | 0.749 | 1.419", "0.50 | 3.21 | 1.080 | 0.977", "0.60 | 3.85 | 1.402 | 0.626", "0.70 | 4.49 | 1.690 | 0.360", "0.80 | 5.14 | 1.934 | 0.167", "0.90 | 5.78 | 2.139 | 0.044", "1.00 | 6.42 | 2.306 | 0.000", "1.18 | 7.58 | (2.623) | 0.176", "1.33 | 8.52 | – | 0.636", "1.47 | 9.42 | – | 1.439", "1.60 | 10.29 | – | 2.647"]}, "host_crystal": {"primitive_cell_Å": ["3.1839 0.0000 0.0000", "-1.5920 2.7574 0.0000", "0.0000 0.0000 5.1846"], "supercell_matrix": [[3, -1, 1], [-2, -3, 2], [1, -2, -2]], "nearest_image_Å": 12.6, "means_over_directions_in_r²SCAN": {"optical_permittivity": 5.43, "static_permittivity": 9.95, "mean_longitudinal_optical_phonon_meV": 91}, "masses_of_one_band_and_valley_in_HSE06": {"electron": {"density_of_states": 0.2, "harmonic_mean": 0.2}, "hole": {"density_of_states": 1.4, "harmonic_mean": 0.51}}}, "notes_on_the_results": {"notes_with_values_in_HSE06_unless_they_name_another_method": ["At the other charge's structure v_Ga–F_i(-2) has a lower electronic state than the one whose values are given: by 1.31 eV in HSE06 (net spin 2 μB), 1.55 eV in DD-r²SCAN (net spin 2 μB), 2.03 eV in HISS (net spin 2 μB) and 0.81 eV in r²SCAN (net spin 2 μB).", "v_Ga–F_i(-3) is never the lowest charge (a negative U), by at least 0.02 eV: -2 and -4 are equal at 2.96 eV from the valence band's edge.", "In HSE06, DD-r²SCAN and r²SCAN the level stops moving along the line before it reaches the valence band. An excited state, which an extended curve may follow, or other motions could still take it there, so this doesn't show that holes are captured slowly.", "In HSE06, DD-r²SCAN, HISS and r²SCAN an atom moves by over 0.6 Å, so one straight vibration describes the change only roughly."]}, "run_times": ["HSE06 relaxation and search for lower electronic states in our DFT code, 3 runs (156 atoms): 21 to 27 s each on one H100.", "HSE06 in our DFT code: both charges' relaxations, the points of both curves, and the searches for lower electronic states (156 atoms): 246 s on one H100.", "HSE06 relaxation of the perfect supercell, and band edges in the primitive cell, in our DFT code (156 atoms): 16 s on one H200.", "DD-r²SCAN in our DFT code: both charges' relaxations, the points of both curves, and the searches for lower electronic states (156 atoms): 327 s on one H100.", "DD-r²SCAN relaxation of the perfect supercell, and band edges in the primitive cell, in our DFT code (156 atoms): 23 s on one H200.", "HISS in our DFT code: both charges' relaxations, the points of both curves, and the searches for lower electronic states (156 atoms): 408 s on one H100.", "HISS relaxation of the perfect supercell, and band edges in the primitive cell, in our DFT code (156 atoms): 27 s on one H200.", "r²SCAN in our DFT code: both charges' relaxations, the points of both curves, and the searches for lower electronic states (156 atoms): 1,250 s on 32 vCPUs (Intel Xeon 6975P-C).", "r²SCAN relaxation of the perfect supercell, and band edges in the primitive cell, in our DFT code (156 atoms): 24 s on 32 vCPUs (AMD EPYC)."]}